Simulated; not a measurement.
{"formula": "SrAu3In4", "space_group": "P4/mmm", "property": "electric field gradients and quadrupole couplings", "method": {"name": "r²SCAN", "program": "dft", "known_error": "These runs use's own PAW data, which differ from the ground state's."}, "notes": ["The gradients are for atoms at rest. Vzz is the tensor's principal value of largest size. A coupling is the size of eQVzz/h, for the isotope's tabulated quadrupole moment Q (Stone, IAEA, INDC(NDS)-0833, 2021). A site's number counts its element's sites in the structure's order.", "Spin–orbit coupling is left out, which can move the gradients at and beside Au and In. In our tests it moved some heavy elements' by next to nothing, and Bi's in Bi₂Se₃ by over half."], "caution": "Some of these results are doubtful; see the notes after them.", "values": {"sites": {"Sr": {"Vzz_1e21_V_per_m2": 4.84, "asymmetry": 0.0, "isotope": "87Sr", "quadrupole_coupling_size_MHz": 35.7, "highest_NQR_line_MHz": 5.95}, "Au1": {"Vzz_1e21_V_per_m2": 6.49, "asymmetry": 0.0, "Vzz_axis": "along c", "isotope": "197Au", "quadrupole_coupling_size_MHz": 85.8, "highest_NQR_line_MHz": 42.9}, "Au2": {"Vzz_1e21_V_per_m2": -18.8, "asymmetry": 0.0, "Vzz_axis": "along c (towards a neighbouring Au)", "isotope": "197Au", "quadrupole_coupling_size_MHz": 248, "highest_NQR_line_MHz": 124}, "In": {"Vzz_1e21_V_per_m2": 2.15, "asymmetry": 0.69, "isotope": "115In", "quadrupole_coupling_size_MHz": 40.2, "highest_NQR_line_MHz": 6.43}}}, "structure": {"cell": {"a": 4.566, "c": 9.359}, "sites": [["Sr", "1a", 0, 0, 0], ["Au", "1b", 0, 0, 0.5], ["Au", "2h", 0.5, 0.5, 0.145], ["In", "4i", 0, 0.5, 0.3214]], "relaxed_in": "r²SCAN", "starting_structure": "a guess, made by putting other elements into a known structure and scaling its cell"}, "ground_state": {"method": "r²SCAN", "program": "dft", "energy_above_hull_meV_per_atom": 0, "magnetic_order": "none"}, "notes_on_the_results": {"notes": ["At Au1, a coarser mesh of k-points changes the gradient by 9%.", "By Löwdin's projections in the DFT code, Au1's d orbitals hold 9.59 electrons, and dxy + dx²−y² − (dxz + dyz)/2 − dz² is −0.01, with z along the axis of Vzz; Au2's d orbitals hold 9.65 electrons, and dxy + dx²−y² − (dxz + dyz)/2 − dz² is 0.00, with z along the axis of Vzz. These counts move charge from anions to cations, so they compare only between sites with like neighbours, and to about 0.03 electron. A positive imbalance makes Vzz more positive, but uneven p orbitals, which aren't counted, often outweigh it.", "The gradient at Au1 and Au2 is less sure than the known error says. Those of linear gold(I) were 11 to 38% too small, and those of square-planar gold(III) up to 1.9 mm/s off, most of all where the measured one is near zero.", "At Sr and In, a coarser mesh of k-points may change the gradient by up to a quarter, or by 0.04 × 10²¹ V/m² where it is small."]}, "run_times": {"this_property": ["r²SCAN single point with electric field gradients (8 atoms, 1,944 k-points): 24 s on 4 vCPUs (AMD EPYC).", "r²SCAN single point with electric field gradients on a coarser k-mesh as a check (8 atoms, 968 k-points): 42 s on 4 vCPUs (Intel Xeon).", "r²SCAN single point (8 atoms, 486 k-points): 26 s on 4 vCPUs (AMD EPYC).", "Together these used 6.1 vCPU-minutes."]}}